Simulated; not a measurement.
{"formula": "LuBi2O4I", "space_group": "P4/mmm", "property": "Bader charges", "method": {"name": "r²SCAN, with Bader's analysis of the density", "program": "our DFT code", "known_error": "In our tests on over 100 crystals, our DFT code's and VASP's mean charges of an element differed by 0.01 e in the median, and by about 0.3 e at most, in perchlorates, where our DFT code's match a calculation with all the electrons."}, "notes": ["A Bader charge is not an oxidation state: in a salt it's usually smaller, and in an alloy it also counts how the atoms share the space.", "Our own script averages the atoms' charges, and gives any maximum of the density on a bond between two like atoms of a non-metal or metalloid to those atoms.", "The values leave out spin–orbit coupling.", "The remaining notes are on the crystal's structure and ground state.", "The gap in r²SCAN is typically 20 to 30% too narrow, by our tests.", "With spin–orbit coupling a gap in r²SCAN is usually too narrow, so it needn't be nearer the real one than the gap without."], "values": {"mean_charges_e": {"Lu": 2.27, "Bi": 1.83, "O": -1.32, "I": -0.65}, "mean_basin_volumes_Å3": {"Lu": 11.8, "Bi": 20.3, "O": 13.3, "I": 39.7}}, "structure": {"cell": {"a": 3.879, "c": 9.668}, "sites": [["Lu", "1a", 0, 0, 0], ["Bi", "2h", 0.5, 0.5, 0.2528], ["O", "4i", 0, 0.5, 0.1384], ["I", "1b", 0, 0, 0.5]], "relaxed_in": "r²SCAN", "starting_structure": "a measured one from the Crystallography Open Database"}, "ground_state": {"method": "r²SCAN", "program": "our DFT code", "energy_above_hull_meV_per_atom": 0, "magnetic_order": "none"}, "run_times": {"this_property": ["Our DFT code, r²SCAN single point with Bader charges (8 atoms, 256 k-points): 12 s on 4 vCPUs (AMD EPYC)."]}}